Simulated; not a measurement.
{"formula": "Li2LaNpF8", "space_group": "I-4", "property": "refractive index and optical absorption", "method": {"name": "r²SCAN by independent particles, moved to HSE06's gap, without excitons, local fields, phonons or spin–orbit coupling", "program": "dft", "known_error": "We have no test on magnets, and in our tests on 54 other crystals with direct gaps over 1.2 eV, it missed the refractive index measured below the gap by 3% on average."}, "notes": ["Spin–orbit coupling, which is left out, splits a partly filled f shell, and may change the gap and this spectrum markedly.", "The onsets share the error of HSE06's gap. We have no test on such magnets, and in our tests on four magnetic dioxides of actinides HSE06 missed the measured gap by 0.3 eV on average.", "The remaining notes are on the crystal's structure and ground state.", "A partly filled 5f shell has several states in r²SCAN, and a calculation can end in one that is up to 0.1 eV per atom above the lowest, with another gap and another ranking of the magnetic orders.", "The ground state's moments on neptunium are the spins alone, without the orbital moments that spin–orbit coupling brings. The real moments on neptunium, and their order, may be quite different, or they may vanish.", "r²SCAN puts the filled 5f levels of neptunium too high and the empty ones too low, so the real gap may be much wider than r²SCAN's, as it was by 1.5 to 2 eV in our tests of three dioxides.", "With spin–orbit coupling a gap in r²SCAN is usually too narrow, so it needn't be nearer the real one than the gap without.", "r²SCAN can choose the wrong magnetic order, or give one to a crystal that really has none."], "caution": "Some of these results are doubtful; see the notes after them.", "structure": {"cell": {"a": 5.301, "c": 11.578}, "sites": [["Li", "2a", 0, 0, 0], ["Li", "2c", 0, 0.5, 0.25], ["La", "2b", 0, 0, 0.5], ["Np", "2d", 0, 0.5, 0.75], ["F", "8g", 0.1507, 0.2716, 0.9193], ["F", "8g", 0.1541, 0.7721, 0.3296]], "relaxed_in": "r²SCAN", "starting_structure": "a calculated one from the Alexandria database"}, "values": {"refractive_index_at_long_wavelengths": 1.53, "electronic_permittivity": 2.34, "refractive_index_at_589_nm": 1.54, "refractive_index_at_589_nm_by_polarisation": {"across c": 1.53, "along c": 1.56}, "birefringence_at_long_wavelengths": 0.03, "birefringence_at_589_nm": 0.033, "abbe_number": 65, "onset_of_direct_absorption_at_1_per_μm_eV": 4.18, "onset_above_band_gap_eV": 0.1, "onset_of_direct_absorption_at_10_per_μm_eV": 6.0, "direct_absorption_at_589_nm_per_μm": 0, "efficiency_of_an_ideal_solar_cell_0.5_μm_thick_by_direct_absorption_percent": 0.0}, "ground_state": {"method": "r²SCAN", "program": "dft", "energy_above_hull_meV_per_atom": 49, "magnetic_order": "antiferromagnetic"}, "notes_on_the_results": {"notes": ["Every transition is moved up by 2.03 eV, which makes the least direct gap 4.09 eV, as in HSE06. That is also its band gap, to within 0.02 eV.", "The transition across r²SCAN's least direct gap is forbidden or nearly so: its Kane energy 2|p|²/m is under 0.01 eV. No transition at that point up to 3.0 eV higher has a mean Kane energy of 1 eV.", "Some polarisation reaches 1 per μm at 4.15 eV, and each has done so by 4.23 eV. But they don't all reach it at once until 4.49 eV. By axis, it is first reached at 4.17 eV across c and 4.20 eV along c.", "Up to 11 eV, the mean ε₂, smoothed by 0.1 eV, has peaks of 0.29 at 4.6 eV, 0.54 at 6.1 eV and 0.33 at 7.5 eV.", "In a magnet one shift for all transitions is crude, and those within an ion's own shell, which colour many such crystals, are missing. Its magnetic order, with its orbitals, has less symmetry than the given structure, and so adds to any difference between polarisations. Domains, or warmth, would average that part out. With Np, spin–orbit coupling could lower the edge by anything from almost nothing to about 1.2 eV, and no value from this spectrum is corrected for that. If p, d or f levels of Np form a band edge, spin–orbit coupling mixes them, which can brighten a weak or forbidden transition, though not one that parity forbids, and can shrink the spread between polarisations. r²SCAN misplaces the f levels of La and Np, so the transitions from or to them are unreliable.", "The order of its spins splits polarisations that the given structure makes alike, so the spread of the onsets is unsure, and the birefringence may owe something to that order.", "The remaining notes are on the crystal's structure and ground state.", "In its magnetic order, a distortion strains the crystal by up to 0.6% and shifts atoms by up to 0.02 Å, which is averaged out in the structure that is given."]}, "run_times": {"this_property": ["HSE06 single point with band energies, 2 runs (24 atoms, 24 k-points, bands at 4 k-points, spin-polarised): 14 to 20 min each on 16 vCPUs (Intel Xeon).", "PBEsol+U single point, 2 runs (24 atoms, 12 k-points, spin-polarised): 43 s to 7.4 min each on 4 vCPUs (Intel Xeon).", "PBEsol+U search for the lowest filling of the orbitals (24 atoms, 12 k-points, spin-polarised, light settings): 4.9 min on 4 vCPUs (Intel Xeon).", "r²SCAN single point with independent-particle optics, 2 runs (24 atoms, 140 k-points, spin-polarised): 8.2 min (1 k-point for the optics, 82 empty bands) and 1.7 h (119 empty bands, k·p interpolation between the k-points) on 16 vCPUs (Intel Xeon).", "Together these used 40 vCPU-hours."]}}